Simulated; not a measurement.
{"formula": "Hf5Ru4Ag", "space_group": "P4/mmm", "property": "orbital make-up of the electronic states", "method": {"name": "r²SCAN, with Löwdin's projections of the states", "program": "our DFT code", "known_error": "In our tests on 61 crystals, our DFT code and VASP agreed within 0.05 eV on a centre and 1 point on a share nine times in ten, but another choice of orbitals often changes a share by 10 to 60% of itself, and typically moves a centre by 0.1 eV, or by 0.3 for an early metal's d and 0.7 for a metal's p."}, "notes": ["Our DFT code projects the states on free atoms' orbitals, made orthogonal by Löwdin's method, and our own script averages over energy, so counts and shares are approximate.", "A shell's centre is the mean energy of the middle 80% of its filled states, over all its element's atoms, and its marks are the means around their 10% and 90% points. Its count includes its share of the bonds, so a formally empty shell has one too.", "Energies are from the Fermi level, and states are counted down to −12 eV, or −17 for Hf 5d. A shell may have gaps between its marks, so its centre is a mean and needn't be a level. Weight in a distant band can pull a mark far out, and the centre too.", "Densities of states are of both spins, and are converged to about 5%, except beside narrow peaks and in dips. Those at the Fermi level are averaged over about 0.1 eV, so beside a steep edge they take in its tail.", "The rest of the states lies in shells that aren't named, such as most elements' outer s, or in no orbital, as between the atoms. Most metals' empty p shells aren't projected on, so their neighbours' counts and shares take in part of that weight.", "These states are calculated without spin–orbit coupling, which would split Hf 5d."], "structure": {"cell": {"a": 3.221, "c": 16.785}, "sites": [["Hf", "1a", 0, 0, 0], ["Hf", "2g", 0, 0, 0.193], ["Hf", "2g", 0, 0, 0.3868], ["Ru", "2h", 0.5, 0.5, 0.0966], ["Ru", "2h", 0.5, 0.5, 0.2912], ["Ag", "1d", 0.5, 0.5, 0.5]], "relaxed_in": "r²SCAN", "starting_structure": "a calculated one from the Alexandria database"}, "values": {"filled_shells": {"Hf 5d": {"electrons_per_atom": 2.9, "centre_eV": -2.91, "lower_mark_eV": -5.0, "upper_mark_eV": -0.7}, "Ru 4d": {"electrons_per_atom": 7.4, "centre_eV": -2.91, "lower_mark_eV": -4.5, "upper_mark_eV": -1.6}, "Ag 4d": {"electrons_per_atom": 9.7, "centre_eV": -5.55, "lower_mark_eV": -6.2, "upper_mark_eV": -4.3}}, "states_at_the_fermi_level_per_eV_per_atom": 0.33, "mean_states_per_eV_per_atom_in_ranges_from_the_fermi_level": {"−1.5 to 0 eV": 0.44, "−0.3 to 0 eV": 0.37, "0 to 0.3 eV": 0.31, "0 to 1.5 eV": 0.78}, "shares_at_the_fermi_level_percent": {"Hf 5d": 59, "Ru 4d": 17, "Ag 4d": 3, "the rest": 21}, "states_at_the_fermi_level_per_eV_per_atom_of_its_element": {"Hf 5d": 0.39, "Ru 4d": 0.14, "Ag 4d": 0.083}}, "ground_state": {"method": "r²SCAN", "program": "our DFT code", "energy_above_hull_meV_per_atom": 47, "magnetic_order": "none"}, "notes_on_the_results": {"notes": ["Within 1.5 eV of the Fermi level the density of states, per eV and atom and averaged over about 0.1 eV, is highest (1.14) at +1.25 eV. Within 1.5 eV of the Fermi level it is lowest (0.31) at +0.15 eV."]}, "run_times": {"this_property": ["Our DFT code, r²SCAN single point with density of states (10 atoms, 363 k-points, 1,600-point k-mesh for the density of states): 25 s on 16 vCPUs (AMD EPYC)."]}}